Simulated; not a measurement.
{"formula": "TiCu2Si2", "space_group": "I4/mmm", "property": "orbital make-up of the electronic states", "method": {"name": "r²SCAN, with Löwdin's projections of the states", "program": "our DFT code", "known_error": "In our tests on 61 crystals, our DFT code and VASP agreed within 0.05 eV on a centre and 1 point on a share nine times in ten, but another choice of orbitals often changes a share by 10 to 60% of itself, and typically moves a centre by 0.1 eV, or by 0.3 for an early metal's d and 0.7 for a metal's p."}, "notes": ["Our DFT code projects the states on free atoms' orbitals, made orthogonal by Löwdin's method, and our own script averages over energy, so counts and shares are approximate.", "A shell's centre is the mean energy of the middle 80% of its filled states, over all its element's atoms, and its marks are the means around their 10% and 90% points. Its count includes its share of the bonds, so a formally empty shell has one too.", "Energies are from the Fermi level, and states are counted down to −12 eV, or −17 for Ti 3d and Si 3p. A shell may have gaps between its marks, so its centre is a mean and needn't be a level. Weight in a distant band can pull a mark far out, and the centre too.", "Densities of states are of both spins, and are converged to about 5%, except beside narrow peaks and in dips. Those at the Fermi level are averaged over about 0.1 eV, so beside a steep edge they take in its tail.", "The rest of the states lies in shells that aren't named, such as most elements' outer s, or in no orbital, as between the atoms. Most metals' empty p shells aren't projected on, so their neighbours' counts and shares take in part of that weight."], "structure": {"cell": {"a": 3.596, "c": 10.386}, "sites": [["Ti", "2a", 0, 0, 0], ["Cu", "4d", 0, 0.5, 0.25], ["Si", "4e", 0, 0, 0.3926]], "relaxed_in": "r²SCAN", "starting_structure": "a calculated one from the Alexandria database"}, "values": {"filled_shells": {"Ti 3d": {"electrons_per_atom": 3.1, "centre_eV": -2.25, "lower_mark_eV": -6.1, "upper_mark_eV": -0.5}, "Cu 3d": {"electrons_per_atom": 9.7, "centre_eV": -4.66, "lower_mark_eV": -6.0, "upper_mark_eV": -3.2}, "Si 3p": {"electrons_per_atom": 3.3, "centre_eV": -4.74, "lower_mark_eV": -8.3, "upper_mark_eV": -1.7}}, "states_at_the_fermi_level_per_eV_per_atom": 0.22, "mean_states_per_eV_per_atom_in_ranges_from_the_fermi_level": {"−1.5 to 0 eV": 0.27, "−0.3 to 0 eV": 0.17, "0 to 0.3 eV": 0.42, "0 to 1.5 eV": 0.75}, "shares_at_the_fermi_level_percent": {"Ti 3d": 71, "Si 3p": 14, "Cu 3d": 7, "the rest": 7}, "states_at_the_fermi_level_per_eV_per_atom_of_its_element": {"Ti 3d": 0.79, "Cu 3d": 0.038, "Si 3p": 0.08}}, "ground_state": {"method": "r²SCAN", "program": "our DFT code", "energy_above_hull_meV_per_atom": 67, "magnetic_order": "none"}, "notes_on_the_results": {"notes": ["Within 1.5 eV of the Fermi level the density of states, per eV and atom and averaged over about 0.1 eV, is highest (1.39) at +1.40 eV. Within 1.5 eV of the Fermi level it is lowest (0.16) at −0.10 eV."]}, "run_times": {"this_property": ["Our DFT code, r²SCAN single point with density of states (5 atoms, 11×11×11 k-mesh, 19×19×19 k-mesh for the density of states): 61 s on 4 vCPUs (Intel Xeon)."]}}